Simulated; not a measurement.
{"formula": "Hf2Ta3Ru", "space_group": "P6_3/mmc", "property": "relaxed structure and formation energy", "method": {"name": "r²SCAN", "program": "dft", "known_error": "On alloys and other crystals with few anions or none in our tests, it missed measured formation enthalpies by 0.05 eV per atom and volumes by 1.5% on average. Its competing phases and elements may have used any of our builds. Put on one zero, their energies agreed within 0.13 meV per atom in nine of ten, but about one magnetic run in fifty ended in another state."}, "notes": ["A learned potential took the relaxation's first steps, and DFT finished it. No distortion of lower symmetry was looked for, except any that an order of spins or orbitals brings, so the crystal may be unstable against one.", "The values with spin–orbit coupling rest on a further run, with no atom moved. All the others leave it out.", "The hull is built from a list of measured and predicted phases of these elements, in the same method. Most of those were relaxed by a learned potential and then loosely by DFT, which in a few left the potential's cell as it was.", "In our tests the cohesive energies of 22 transition metals missed by 0.4 eV per atom on average, and a compound carries its elements' errors in proportion.", "The states at the Fermi level are averaged over about 0.1 eV.", "The formation energy is relative to hcp Hf, bcc Ta and hcp Ru.", "Our list of phases has no other structure of this formula, so none was compared."], "values": {"formation_energy_eV_per_atom": -0.284, "energy_above_hull_meV_per_atom": 8, "cohesive_energy_eV_per_atom": 7.43, "band_gap_eV": 0.0, "states_at_fermi_level_per_eV_per_atom": 0.39, "unenhanced_sommerfeld_coefficient_mJ_per_K2_per_mol_of_atoms": 0.92, "density_g_per_cm3": 14.64, "volume_Å3_per_atom": 18.92, "magnetic_order": "none", "formation_energy_with_spin_orbit_eV_per_atom": -0.29, "band_gap_with_spin_orbit_eV": 0.0, "states_at_fermi_level_with_spin_orbit_per_eV_per_atom": 0.41, "dimensions_of_bonding": 3, "is_polar": false, "nearest_neighbours_Å": {"Ta–Ru": 2.66, "Hf–Ta": 3.07}, "neighbours": {"Hf": "9 Ta (3 at 3.07 and 6 at 3.21 Å), 4 Hf (1 at 3.18 and 3 at 3.38 Å) and 3 Ru at 3.26 Å", "Ta": "2 Ru at 2.66 Å, 4 Ta (2 at 2.76 and 2 at 2.81 Å) and 6 Hf (2 at 3.07 and 4 at 3.21 Å) [icosahedron]", "Ru": "6 Ta at 2.66 Å and 6 Hf at 3.26 Å [icosahedron]"}, "lowest_mixture_of_other_formulas": [{"formula": "Ta", "space_group": "P-42_1m", "share_of_atoms": 0.5, "formation_energy_eV_per_atom": -0.01, "lies_below_the_elements_reference": true, "structure_is_from": "the Materials Project"}, {"formula": "HfRu", "space_group": "Pm-3m", "share_of_atoms": 0.333, "formation_energy_eV_per_atom": -0.864, "structure_is_from": "the Materials Project"}, {"formula": "Hf", "share_of_atoms": 0.167}], "energy_above_that_mixture_meV_per_atom": 8}, "structure": {"cell": {"a": 5.574, "c": 8.438}, "sites": [["Hf", "4f", "1/3", "2/3", 0.0614], ["Ta", "6h", 0.8317, 0.6634, 0.25], ["Ru", "2a", 0, 0, 0]], "relaxed_in": "r²SCAN", "before_relaxation": {"source": "a guess, made by putting other elements into another crystal's structure, and relaxing or resizing it with learned potentials", "space_group": "P6_3/mmc", "cell": {"a": 5.562, "c": 8.504}, "sites": [["Hf", "4f", "1/3", "2/3", 0.0639], ["Ta", "6h", 0.8315, 0.663, 0.25], ["Ru", "2a", 0, 0, 0]]}}, "notes_on_the_results": {"notes": ["The relaxed crystal is itself among the listed phases, one built by analogy with a form of Hf₂V₃Ru.", "No lower state came from starting with parallel spins."]}, "run_times": {"relaxation_and_ground_state": ["The learned potential PET-MAD, first guess at the structure, which DFT may not use (12 atoms): 13 s on 4 vCPUs (AMD EPYC).", "r²SCAN single point, 5 runs (12 atoms): from 7 s (245 k-points, light settings) to 20 s (245 k-points, spin-polarised, light settings) on 4 vCPUs (AMD EPYC), summing to 65 s.", "r²SCAN relaxation (12 atoms, 245 k-points, 5 steps): 11 s on 16 vCPUs (AMD EPYC).", "r²SCAN single point with band energies (12 atoms, 245 k-points, bands at 95 k-points): 16 s on 16 vCPUs (AMD EPYC).", "r²SCAN single point with density of states (12 atoms, 108 k-points, 864-point k-mesh for the density of states): 21 s on 4 vCPUs (AMD EPYC).", "r²SCAN+SOC single point with density of states (12 atoms, 108 k-points, 864-point k-mesh for the density of states): 28 s on 16 vCPUs (AMD EPYC).", "Together these used 21 vCPU-minutes."]}}